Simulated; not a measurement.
{"material": "amorphous P₀.₇Sn₀.₃O₂.₃₅ on InP", "family": "amorphous insulators on silicon, germanium and other cubic channels", "design": {"channel": "InP", "host": "P", "guest": "Sn", "share": 0.3, "nitrogen": 0}, "what": "one periodic stack of amorphous P₀.₇Sn₀.₃O₂.₃₅ and InP(001), with two interfaces", "formula": "In48Sn14O120P72", "method": "A stack is periodic, with two abrupt interfaces on InP(001), and has no native oxide, interlayer, hydrogen or fixed charge. Both of the channel's faces end in In. The insulator has just enough extra anions to take the electrons of the faces' cut bonds. The insulator was melted and quenched between the faces by the learned potential PET-MAD, with every mass set to 25 u, under restraints that keep the channel whole, its back bonds free of anions, the anions apart and the film unpolarised. Then r²SCAN relaxed it for up to about eight steps at one k-point, with the channel's inner planes held, and lined up the two sides by the potentials at their atoms. The insulator's edges are medians over 6 cells of the glass alone, which PET-MAD quenched and r²SCAN relaxed. They are from PBE0 with 1/ε∞ of exact exchange, in one snapshot of PET-MAD's zero-point and 300 K vibrations. The channel's edges are HSE06's at r²SCAN's lattice, with the valence edge raised as spin–orbit coupling raises r²SCAN's. The code is our DFT code, but for the channel's lattice and spin–orbit shift and the glass's ε∞, which are VASP's.", "check_against_measurements": {"summary": "This method failed its check, against internal photoemission from one group on 12 channels and photoemission from seven groups on silicon. Between channels, a change in the insulator's conduction edge over the channel's valence edge was 0.68 eV off (root mean square), where 0.5 was allowed and predicting no change gives 0.70. A change of insulator was 0.69 eV off for electrons, against 0.64, and 0.87 for holes, against 0.92. Without silica, both were about twice as far off as predicting no change. Against internal photoemission, the conduction edges of insulators other than silica lay 0.5 eV too low on silicon, on average, and 0.5 eV too high on germanium. Barriers for holes were 0.7 eV too high on average, and Al₂O₃'s and HfO₂'s on silicon 0.9 to 2.3 eV too high. Nine of the alloy channels weren't compared, SiGe among them. The channel's gap, which the barrier for electrons subtracts, is unchecked, as are the density, the permittivity and the bonds.", "properties": {}}, "caveats": ["The potential feels no long-range field, and it sets where the ions near the interface end up, and so the interface's dipole. Melting eight pairs again in r²SCAN moved their mean barriers by up to 0.7 eV, and the standard errors leave that out.", "A stack has a gap if r²SCAN gives it over 0.3 eV at its one k-point. The others are averaged in, and the mean is unsound if they are the majority.", "By our own rule, a cell is partly crystallised if its cations' strongest Bragg peak is over half a perfect crystal's. Glassy ones have 0.15 to 0.4 of it, and some lie between.", "The hybrid's gaps of these glasses can miss those of real films by about 2 eV either way. Silica's is 9.9 eV against a measured 8.9 (Afanas'ev and Stesmans, 2000)."], "this_stack": {"electron_barrier_ev": null, "hole_barrier_ev": null, "r2scan_gap_at_one_k_point_ev": 0.09}, "mean_of_all_stacks": {"electron_barrier_ev": null, "hole_barrier_ev": null, "percent_with_a_gap": 20.0}, "partly_crystallised": false, "strongest_bragg_peak_of_the_cations": 0.146, "mean_atom_of_the_channel_faces": {"bonds_to_insulator_anions": 3.25, "bonds_to_insulator_cations": 0.188, "bonds_along_the_face": 0.0, "share_with_under_four_bonds": 0.0}, "largest_force_left_ev_angstrom": 0.632, "quench_ps": 13.8, "structure_from_learned_potential": {"lattice_angstrom": [[11.81, 0.0, 0.0], [0.0, 11.81, 0.0], [0.0, 0.0, 37.181]], "sites_fractional": [["In", 0.955, 0.9973, 0.4077], ["In", 0.2721, 0.2666, 0.4223], ["In", 0.0384, 0.4982, 0.4091], ["In", 0.2592, 0.773, 0.3894], ["In", 0.5156, 0.9452, 0.4109], ["In", 0.7742, 0.2994, 0.4002], ["In", 0.4987, 0.5049, 0.3884], ["In", 0.7697, 0.7458, 0.3912], ["P", 0.1653, 0.3388, 0.3514], ["P", 0.2942, 0.2049, 0.356], ["P", 0.1029, 0.8849, 0.3599], ["P", 0.3725, 0.6334, 0.3511], ["P", 0.6288, 0.3784, 0.3532], ["P", 0.8677, 0.1351, 0.3601], ["P", 0.6333, 0.8691, 0.3574], ["P", 0.9065, 0.6076, 0.3597], ["In", 0.0001, 0.2459, 0.3183], ["In", 0.2373, 0.0042, 0.3217], ["In", 0.0046, 0.7511, 0.3178], ["In", 0.2511, 0.4996, 0.3154], ["In", 0.4928, 0.2483, 0.3203], ["In", 0.7515, 0.0071, 0.3193], ["In", 0.5053, 0.7547, 0.3163], ["In", 0.7586, 0.5049, 0.3178], ["P", 0.125, 0.125, 0.2779], ["P", 0.375, 0.375, 0.2779], ["P", 0.125, 0.625, 0.2779], ["P", 0.375, 0.875, 0.2779], ["P", 0.625, 0.125, 0.2779], ["P", 0.875, 0.375, 0.2779], ["P", 0.625, 0.625, 0.2779], ["P", 0.875, 0.875, 0.2779], ["In", 0.0, 0.0, 0.2382], ["In", 0.25, 0.25, 0.2382], ["In", 0.0, 0.5, 0.2382], ["In", 0.25, 0.75, 0.2382], ["In", 0.5, 0.0, 0.2382], ["In", 0.75, 0.25, 0.2382], ["In", 0.5, 0.5, 0.2382], ["In", 0.75, 0.75, 0.2382], ["P", 0.125, 0.375, 0.1985], ["P", 0.375, 0.125, 0.1985], ["P", 0.125, 0.875, 0.1985], ["P", 0.375, 0.625, 0.1985], ["P", 0.625, 0.375, 0.1985], ["P", 0.875, 0.125, 0.1985], ["P", 0.625, 0.875, 0.1985], ["P", 0.875, 0.625, 0.1985], ["In", 0.0, 0.25, 0.1588], ["In", 0.25, 0.0, 0.1588], ["In", 0.0, 0.75, 0.1588], ["In", 0.25, 0.5, 0.1588], ["In", 0.5, 0.25, 0.1588], ["In", 0.75, 0.0, 0.1588], ["In", 0.5, 0.75, 0.1588], ["In", 0.75, 0.5, 0.1588], ["P", 0.125, 0.125, 0.1191], ["P", 0.375, 0.375, 0.1191], ["P", 0.125, 0.625, 0.1191], ["P", 0.375, 0.875, 0.1191], ["P", 0.625, 0.125, 0.1191], ["P", 0.875, 0.375, 0.1191], ["P", 0.625, 0.625, 0.1191], ["P", 0.875, 0.875, 0.1191], ["In", 0.0032, 0.0007, 0.0787], ["In", 0.2545, 0.2475, 0.0806], ["In", 0.9988, 0.4986, 0.0776], ["In", 0.2521, 0.744, 0.08], ["In", 0.5075, 0.994, 0.0803], ["In", 0.7539, 0.2343, 0.0709], ["In", 0.4967, 0.5034, 0.0772], ["In", 0.7481, 0.7503, 0.0803], ["P", 0.1312, 0.3691, 0.0429], ["P", 0.3892, 0.1285, 0.0457], ["P", 0.1299, 0.8704, 0.0408], ["P", 0.3552, 0.615, 0.0375], ["P", 0.6308, 0.3809, 0.0422], ["P", 0.8878, 0.109, 0.0339], ["P", 0.619, 0.8628, 0.0397], ["P", 0.8717, 0.6333, 0.0407], ["In", 0.0171, 0.2422, 0.9974], ["In", 0.2644, 0.0018, 0.0087], ["In", 0.9764, 0.7786, 0.0006], ["In", 0.2451, 0.4565, 0.9909], ["In", 0.5219, 0.238, 0.9989], ["In", 0.7183, 0.9936, 0.9934], ["In", 0.4742, 0.7528, 0.0017], ["In", 0.7314, 0.5245, 0.9995], ["O", 0.5601, 0.9374, 0.5289], ["P", 0.9336, 0.3114, 0.5126], ["O", 0.0688, 0.0122, 0.8277], ["O", 0.4981, 0.7338, 0.9471], ["P", 0.0413, 0.5919, 0.9415], ["O", 0.5142, 0.1441, 0.7802], ["P", 0.757, 0.171, 0.6996], ["O", 0.3315, 0.2824, 0.9833], ["O", 0.9912, 0.5885, 0.6924], ["O", 0.6931, 0.8534, 0.7462], ["O", 0.2048, 0.4285, 0.4377], ["O", 0.862, 0.0977, 0.6826], ["Sn", 0.5283, 0.5834, 0.814], ["O", 0.7778, 0.4681, 0.42], ["O", 0.286, 0.4316, 0.8597], ["O", 0.2709, 0.2089, 0.6724], ["O", 0.3949, 0.918, 0.977], ["O", 0.3424, 0.8664, 0.5888], ["P", 0.6029, 0.6683, 0.9365], ["Sn", 0.2667, 0.6433, 0.7497], ["O", 0.5652, 0.5031, 0.7668], ["P", 0.707, 0.7386, 0.7644], ["P", 0.4974, 0.4748, 0.9574], ["P", 0.2148, 0.8434, 0.5937], ["P", 0.9833, 0.5612, 0.5003], ["P", 0.2698, 0.5438, 0.443], ["Sn", 0.8707, 0.1763, 0.8852], ["P", 0.6389, 0.9342, 0.4959], ["O", 0.0505, 0.1452, 0.8819], ["O", 0.544, 0.1273, 0.3842], ["O", 0.7649, 0.7761, 0.8533], ["O", 0.7844, 0.6643, 0.443], ["P", 0.9941, 0.1185, 0.6797], ["O", 0.9478, 0.4462, 0.5191], ["O", 0.3721, 0.0147, 0.4902], ["O", 0.1764, 0.1297, 0.9808], ["P", 0.9439, 0.0345, 0.8093], ["Sn", 0.1916, 0.1192, 0.581], ["O", 0.0429, 0.9028, 0.9613], ["O", 0.2308, 0.7604, 0.8642], ["P", 0.4459, 0.4819, 0.7513], ["O", 0.0235, 0.7626, 0.4531], ["O", 0.8885, 0.6471, 0.5067], ["O", 0.3694, 0.5324, 0.7832], ["O", 0.6449, 0.5186, 0.4722], ["O", 0.6596, 0.1471, 0.6704], ["O", 0.1458, 0.9477, 0.5814], ["O", 0.9348, 0.4131, 0.9944], ["Sn", 0.3926, 0.9314, 0.5395], ["O", 0.0908, 0.9647, 0.443], ["P", 0.9306, 0.9236, 0.9409], ["O", 0.2255, 0.6837, 0.8023], ["P", 0.5344, 0.2033, 0.4174], ["O", 0.78, 0.4459, 0.9507], ["P", 0.1211, 0.0538, 0.8647], ["O", 0.2764, 0.1789, 0.9238], ["O", 0.8692, 0.9382, 0.8328], ["O", 0.0524, 0.1299, 0.7168], ["O", 0.2911, 0.9973, 0.6798], ["O", 0.4287, 0.3581, 0.743], ["O", 0.9283, 0.8443, 0.9076], ["O", 0.9744, 0.2496, 0.5441], ["O", 0.9759, 0.7572, 0.8373], ["O", 0.3591, 0.2771, 0.8171], ["O", 0.1472, 0.3194, 0.9578], ["O", 0.7857, 0.2899, 0.7029], ["P", 0.5741, 0.111, 0.8183], ["O", 0.6638, 0.5853, 0.8477], ["O", 0.2772, 0.8256, 0.7491], ["O", 0.4135, 0.6913, 0.8379], ["P", 0.4743, 0.9921, 0.9507], ["O", 0.9512, 0.3352, 0.4173], ["P", 0.2984, 0.7445, 0.8295], ["O", 0.2698, 0.5878, 0.4813], ["O", 0.1976, 0.6525, 0.6986], ["O", 0.3723, 0.7769, 0.5199], ["O", 0.1095, 0.1972, 0.4248], ["O", 0.8333, 0.6055, 0.8892], ["P", 0.8993, 0.401, 0.9547], ["O", 0.3546, 0.9032, 0.4052], ["O", 0.7277, 0.8413, 0.5041], ["O", 0.1965, 0.622, 0.4177], ["O", 0.0009, 0.5341, 0.4611], ["O", 0.4562, 0.3069, 0.4147], ["P", 0.3497, 0.1114, 0.6833], ["O", 0.5628, 0.5435, 0.9259], ["O", 0.9123, 0.1432, 0.4422], ["O", 0.1231, 0.5487, 0.7483], ["Sn", 0.3575, 0.2125, 0.7667], ["O", 0.4247, 0.9866, 0.9122], ["P", 0.3383, 0.9143, 0.7731], ["O", 0.6448, 0.0102, 0.8032], ["O", 0.9502, 0.6625, 0.9591], ["O", 0.4918, 0.4367, 0.8386], ["O", 0.4634, 0.9068, 0.7643], ["O", 0.5949, 0.9473, 0.9532], ["O", 0.4656, 0.1143, 0.9622], ["O", 0.9855, 0.4745, 0.9304], ["Sn", 0.1433, 0.2777, 0.7036], ["O", 0.0236, 0.2885, 0.4793], ["O", 0.6472, 0.2345, 0.4342], ["O", 0.5815, 0.9013, 0.4603], ["O", 0.7424, 0.6427, 0.7427], ["O", 0.3717, 0.4958, 0.9532], ["O", 0.4704, 0.1142, 0.443], ["O", 0.43, 0.2853, 0.8793], ["O", 0.2901, 0.0323, 0.7738], ["O", 0.6457, 0.7163, 0.9], ["O", 0.3381, 0.0785, 0.5573], ["Sn", 0.8567, 0.7858, 0.4748], ["Sn", 0.6717, 0.1945, 0.5248], ["O", 0.4541, 0.1135, 0.6565], ["O", 0.0889, 0.6004, 0.5205], ["Sn", 0.1476, 0.8856, 0.6818], ["O", 0.6721, 0.1514, 0.0095], ["O", 0.6959, 0.0511, 0.4927], ["O", 0.6115, 0.723, 0.7927], ["O", 0.9193, 0.2774, 0.9446], ["P", 0.066, 0.8737, 0.471], ["O", 0.6383, 0.2003, 0.8369], ["O", 0.9462, 0.0011, 0.772], ["O", 0.0387, 0.0161, 0.6588], ["O", 0.4942, 0.1945, 0.5049], ["O", 0.4028, 0.1325, 0.72], ["Sn", 0.0698, 0.7889, 0.881], ["O", 0.2414, 0.0893, 0.856], ["O", 0.964, 0.9063, 0.4955], ["O", 0.4051, 0.564, 0.7216], ["O", 0.1252, 0.9469, 0.8887], ["O", 0.2093, 0.2696, 0.7518], ["P", 0.9995, 0.2368, 0.4411], ["O", 0.1729, 0.8505, 0.493], ["O", 0.5402, 0.5354, 0.9918], ["O", 0.179, 0.7407, 0.57], ["O", 0.8374, 0.8744, 0.4255], ["O", 0.8974, 0.0435, 0.9314], ["O", 0.1898, 0.8149, 0.6328], ["Sn", 0.2224, 0.7078, 0.5185], ["O", 0.9003, 0.1421, 0.8257], ["P", 0.3849, 0.365, 0.8476], ["O", 0.1496, 0.4405, 0.6906], ["P", 0.1033, 0.5567, 0.7061], ["P", 0.4058, 0.1355, 0.4827], ["O", 0.601, 0.9868, 0.6283], ["O", 0.3227, 0.8684, 0.8142], ["O", 0.1391, 0.5758, 0.9674], ["P", 0.7033, 0.5559, 0.4395], ["O", 0.5385, 0.3546, 0.9553], ["O", 0.6253, 0.6122, 0.4091], ["O", 0.4767, 0.0597, 0.8421], ["Sn", 0.6025, 0.9964, 0.7498], ["P", 0.24, 0.2274, 0.9592], ["O", 0.3059, 0.2106, 0.4733], ["O", 0.8416, 0.8807, 0.9706], ["O", 0.8169, 0.2909, 0.497], ["P", 0.7345, 0.6573, 0.8724], ["O", 0.7224, 0.1063, 0.7337], ["O", 0.6947, 0.6701, 0.9647], ["O", 0.3915, 0.53, 0.4315], ["O", 0.0857, 0.6434, 0.9064], ["O", 0.5608, 0.977, 0.6966], ["Sn", 0.3845, 0.1261, 0.8822], ["P", 0.5742, 0.045, 0.6616], ["O", 0.0259, 0.2336, 0.6624], ["O", 0.8279, 0.7691, 0.79], ["P", 0.8615, 0.8089, 0.8269]]}, "structure_after_r2scan": {"lattice_angstrom": [[11.81, 0.0, 0.0], [0.0, 11.81, 0.0], [0.0, 0.0, 37.181]], "sites_fractional": [["In", 0.9536, 0.9965, 0.4115], ["In", 0.2702, 0.2587, 0.4254], ["In", 0.9915, 0.525, 0.4147], ["In", 0.2565, 0.7585, 0.3899], ["In", 0.5085, 0.9475, 0.4101], ["In", 0.7834, 0.2855, 0.3993], ["In", 0.4962, 0.4889, 0.4001], ["In", 0.7723, 0.7566, 0.3876], ["P", 0.1697, 0.3293, 0.3501], ["P", 0.2973, 0.1974, 0.3566], ["P", 0.103, 0.8848, 0.3626], ["P", 0.3806, 0.6193, 0.3546], ["P", 0.6284, 0.3763, 0.3552], ["P", 0.8728, 0.1251, 0.3592], ["P", 0.6279, 0.8754, 0.3567], ["P", 0.9064, 0.6157, 0.3574], ["In", 0.9979, 0.244, 0.3177], ["In", 0.2394, 0.0009, 0.3238], ["In", 0.0098, 0.7578, 0.3175], ["In", 0.2531, 0.5011, 0.3165], ["In", 0.4945, 0.2472, 0.3216], ["In", 0.7497, 0.005, 0.3183], ["In", 0.5016, 0.7498, 0.3177], ["In", 0.7542, 0.5041, 0.3188], ["P", 0.125, 0.125, 0.2779], ["P", 0.375, 0.375, 0.2779], ["P", 0.125, 0.625, 0.2779], ["P", 0.375, 0.875, 0.2779], ["P", 0.625, 0.125, 0.2779], ["P", 0.875, 0.375, 0.2779], ["P", 0.625, 0.625, 0.2779], ["P", 0.875, 0.875, 0.2779], ["In", 0.0, 0.0, 0.2382], ["In", 0.25, 0.25, 0.2382], ["In", 0.0, 0.5, 0.2382], ["In", 0.25, 0.75, 0.2382], ["In", 0.5, 0.0, 0.2382], ["In", 0.75, 0.25, 0.2382], ["In", 0.5, 0.5, 0.2382], ["In", 0.75, 0.75, 0.2382], ["P", 0.125, 0.375, 0.1985], ["P", 0.375, 0.125, 0.1985], ["P", 0.125, 0.875, 0.1985], ["P", 0.375, 0.625, 0.1985], ["P", 0.625, 0.375, 0.1985], ["P", 0.875, 0.125, 0.1985], ["P", 0.625, 0.875, 0.1985], ["P", 0.875, 0.625, 0.1985], ["In", 0.0, 0.25, 0.1588], ["In", 0.25, 0.0, 0.1588], ["In", 0.0, 0.75, 0.1588], ["In", 0.25, 0.5, 0.1588], ["In", 0.5, 0.25, 0.1588], ["In", 0.75, 0.0, 0.1588], ["In", 0.5, 0.75, 0.1588], ["In", 0.75, 0.5, 0.1588], ["P", 0.125, 0.125, 0.1191], ["P", 0.375, 0.375, 0.1191], ["P", 0.125, 0.625, 0.1191], ["P", 0.375, 0.875, 0.1191], ["P", 0.625, 0.125, 0.1191], ["P", 0.875, 0.375, 0.1191], ["P", 0.625, 0.625, 0.1191], ["P", 0.875, 0.875, 0.1191], ["In", 0.992, 0.0068, 0.0764], ["In", 0.2529, 0.2486, 0.0804], ["In", 0.9992, 0.5002, 0.0772], ["In", 0.247, 0.7504, 0.0802], ["In", 0.5037, 0.9956, 0.0799], ["In", 0.7488, 0.2555, 0.0799], ["In", 0.4969, 0.5004, 0.0777], ["In", 0.7506, 0.7482, 0.0801], ["P", 0.1259, 0.3666, 0.0415], ["P", 0.3851, 0.1267, 0.0436], ["P", 0.1303, 0.879, 0.0389], ["P", 0.3451, 0.6092, 0.0398], ["P", 0.6319, 0.3785, 0.0394], ["P", 0.8676, 0.1416, 0.0337], ["P", 0.6131, 0.8572, 0.0391], ["P", 0.8741, 0.6342, 0.0388], ["In", 0.0147, 0.2498, 0.9934], ["In", 0.2608, 0.0075, 0.0027], ["In", 0.9885, 0.7758, 0.9992], ["In", 0.2385, 0.4673, 0.991], ["In", 0.503, 0.2538, 0.0], ["In", 0.7062, 0.9571, 0.9872], ["In", 0.4803, 0.7252, 0.0046], ["In", 0.7362, 0.5281, 0.9972], ["O", 0.55, 0.9178, 0.5281], ["P", 0.9194, 0.3034, 0.5167], ["O", 0.0614, 0.0103, 0.8312], ["O", 0.4912, 0.741, 0.9486], ["P", 0.0426, 0.6037, 0.9382], ["O", 0.5133, 0.1476, 0.774], ["P", 0.7781, 0.1532, 0.699], ["O", 0.3285, 0.2895, 0.9837], ["O", 0.9667, 0.5915, 0.6774], ["O", 0.6826, 0.8556, 0.7404], ["O", 0.209, 0.4166, 0.4408], ["O", 0.8811, 0.0635, 0.6878], ["Sn", 0.5291, 0.6028, 0.8095], ["O", 0.7984, 0.4631, 0.419], ["O", 0.274, 0.4541, 0.8476], ["O", 0.2803, 0.2071, 0.6636], ["O", 0.3961, 0.9549, 0.9692], ["O", 0.3504, 0.8546, 0.5889], ["P", 0.5971, 0.6806, 0.9359], ["Sn", 0.2318, 0.5931, 0.7437], ["O", 0.5366, 0.5427, 0.7594], ["P", 0.7071, 0.7502, 0.7628], ["P", 0.4947, 0.4854, 0.9566], ["P", 0.2271, 0.8305, 0.5987], ["P", 0.9674, 0.5528, 0.5073], ["P", 0.2497, 0.5392, 0.445], ["Sn", 0.8659, 0.1769, 0.888], ["P", 0.6275, 0.913, 0.4946], ["O", 0.0438, 0.1327, 0.8877], ["O", 0.5413, 0.13, 0.3844], ["O", 0.7519, 0.7915, 0.8511], ["O", 0.7749, 0.6536, 0.4432], ["P", 0.0129, 0.0837, 0.6867], ["O", 0.9248, 0.4384, 0.5249], ["O", 0.3749, 0.0048, 0.4881], ["O", 0.1712, 0.1418, 0.9771], ["P", 0.9426, 0.0491, 0.8111], ["Sn", 0.1837, 0.1052, 0.5812], ["O", 0.0501, 0.9131, 0.9594], ["O", 0.2074, 0.7584, 0.8483], ["P", 0.4306, 0.4818, 0.7453], ["O", 0.0145, 0.7553, 0.4589], ["O", 0.8713, 0.6387, 0.5101], ["O", 0.3346, 0.4988, 0.7746], ["O", 0.6078, 0.5006, 0.4477], ["O", 0.6862, 0.1364, 0.6673], ["O", 0.1507, 0.9349, 0.5955], ["O", 0.9373, 0.4233, 0.99], ["Sn", 0.383, 0.9158, 0.537], ["O", 0.0793, 0.9599, 0.4499], ["P", 0.9354, 0.9319, 0.9414], ["O", 0.2048, 0.6965, 0.7844], ["P", 0.5372, 0.2025, 0.4185], ["O", 0.7815, 0.4564, 0.9468], ["P", 0.1207, 0.0556, 0.8668], ["O", 0.291, 0.1912, 0.9237], ["O", 0.8569, 0.9569, 0.8324], ["O", 0.0673, 0.1365, 0.7203], ["O", 0.3071, 0.9969, 0.6716], ["O", 0.456, 0.3581, 0.7384], ["O", 0.9327, 0.8653, 0.9052], ["O", 0.9708, 0.2394, 0.5461], ["O", 0.9631, 0.7721, 0.8355], ["O", 0.3545, 0.2891, 0.81], ["O", 0.1517, 0.3344, 0.9542], ["O", 0.825, 0.2668, 0.6999], ["P", 0.5621, 0.1113, 0.8138], ["O", 0.6523, 0.6001, 0.8469], ["O", 0.2402, 0.8762, 0.736], ["O", 0.3919, 0.7039, 0.8193], ["P", 0.4892, 0.0147, 0.9466], ["O", 0.9701, 0.3406, 0.4151], ["P", 0.2747, 0.7538, 0.8139], ["O", 0.236, 0.5827, 0.4832], ["O", 0.1666, 0.6725, 0.6992], ["O", 0.3551, 0.7622, 0.5186], ["O", 0.1092, 0.1889, 0.4331], ["O", 0.8256, 0.6237, 0.887], ["P", 0.9016, 0.4131, 0.9505], ["O", 0.3536, 0.9, 0.3951], ["O", 0.7065, 0.8116, 0.5026], ["O", 0.1712, 0.6089, 0.4182], ["O", 0.998, 0.5243, 0.4689], ["O", 0.4543, 0.3045, 0.4176], ["P", 0.3625, 0.1141, 0.6763], ["O", 0.5585, 0.5546, 0.9251], ["O", 0.9011, 0.1595, 0.4393], ["O", 0.0804, 0.5229, 0.7355], ["Sn", 0.3612, 0.226, 0.7598], ["O", 0.4482, 0.0313, 0.9077], ["P", 0.316, 0.9435, 0.7633], ["O", 0.6256, 0.0035, 0.7999], ["O", 0.9501, 0.6742, 0.955], ["O", 0.4833, 0.4545, 0.8296], ["O", 0.4385, 0.9199, 0.7541], ["O", 0.5974, 0.9415, 0.9448], ["O", 0.5279, 0.1262, 0.9635], ["O", 0.9874, 0.4868, 0.9263], ["Sn", 0.1466, 0.2734, 0.6936], ["O", 0.0032, 0.2955, 0.4814], ["O", 0.6515, 0.2346, 0.4334], ["O", 0.5688, 0.8871, 0.4587], ["O", 0.7459, 0.6481, 0.745], ["O", 0.3693, 0.5075, 0.9538], ["O", 0.4787, 0.1113, 0.4444], ["O", 0.4161, 0.3119, 0.8725], ["O", 0.281, 0.0647, 0.7691], ["O", 0.6356, 0.7301, 0.899], ["O", 0.3217, 0.0594, 0.5546], ["Sn", 0.8448, 0.7741, 0.4763], ["Sn", 0.6793, 0.1533, 0.5324], ["O", 0.4718, 0.1218, 0.6518], ["O", 0.0684, 0.593, 0.5297], ["Sn", 0.197, 0.865, 0.6842], ["O", 0.7537, 0.1087, 0.0122], ["O", 0.6943, 0.0244, 0.4926], ["O", 0.6107, 0.7411, 0.7913], ["O", 0.9216, 0.2891, 0.94], ["P", 0.0495, 0.8691, 0.4775], ["O", 0.6287, 0.1959, 0.8334], ["O", 0.9495, 0.0177, 0.7734], ["O", 0.0587, 0.9625, 0.6787], ["O", 0.5052, 0.1715, 0.5091], ["O", 0.403, 0.136, 0.7142], ["Sn", 0.0667, 0.7993, 0.8773], ["O", 0.2311, 0.1106, 0.8554], ["O", 0.9414, 0.9, 0.4991], ["O", 0.3749, 0.5495, 0.7138], ["O", 0.149, 0.9443, 0.8872], ["O", 0.2283, 0.3039, 0.7378], ["P", 0.9983, 0.2448, 0.4426], ["O", 0.1496, 0.8466, 0.5028], ["O", 0.5424, 0.5448, 0.9911], ["O", 0.1798, 0.7315, 0.5759], ["O", 0.8345, 0.8684, 0.4274], ["O", 0.8875, 0.0498, 0.9362], ["O", 0.2222, 0.7873, 0.6386], ["Sn", 0.2044, 0.696, 0.5229], ["O", 0.9078, 0.1584, 0.8275], ["P", 0.3736, 0.3846, 0.839], ["O", 0.1254, 0.4399, 0.6766], ["P", 0.0681, 0.5482, 0.6942], ["P", 0.4148, 0.1261, 0.4846], ["O", 0.6132, 0.9869, 0.6242], ["O", 0.2889, 0.8816, 0.8008], ["O", 0.1373, 0.588, 0.9653], ["P", 0.7065, 0.5523, 0.428], ["O", 0.5346, 0.3653, 0.9549], ["O", 0.6542, 0.6082, 0.3935], ["O", 0.4541, 0.0717, 0.8349], ["Sn", 0.5939, 0.9988, 0.7461], ["P", 0.2399, 0.2395, 0.9572], ["O", 0.3206, 0.2092, 0.4764], ["O", 0.8529, 0.8753, 0.9708], ["O", 0.8008, 0.2762, 0.5038], ["P", 0.7249, 0.6734, 0.8712], ["O", 0.7248, 0.1018, 0.7326], ["O", 0.6919, 0.6811, 0.963], ["O", 0.3729, 0.5543, 0.4343], ["O", 0.0905, 0.6565, 0.9035], ["O", 0.5633, 0.9803, 0.6923], ["Sn", 0.3811, 0.1508, 0.8763], ["P", 0.5887, 0.0455, 0.6576], ["O", 0.0463, 0.174, 0.6579], ["O", 0.82, 0.796, 0.7877], ["P", 0.8504, 0.8278, 0.8258]]}, "definitions": "The barrier for holes is the channel's valence edge less the insulator's, and that for electrons is the insulator's conduction edge less the channel's. By our own rule, the glass's valence edge passes over one filled level for every 20 anions, which in oxides usually puts it 0.2 to 0.7 eV under the highest, and with nitrogen can put it further. Its conduction edge passes over up to as many empty levels that are spread over fewer than ten atoms.", "notes_on_the_results": {"why_null": "Most of this design's stacks have no gap, so charge can cross their interfaces and pin the line-up. The mean barriers are left null, as are those of each stack with no gap."}, "run_times": ["r²SCAN and HSE06 on the channel's crystal in our DFT code (8 atoms): 28 s on 16 vCPUs (AMD EPYC).", "melt, quench and vibrations of the glass with PET-MAD, 6 runs (114 atoms): 1,634 to 2,052 s each on 4 vCPUs (AMD EPYC, Intel Xeon).", "r²SCAN relaxation of the glass in our DFT code, 6 runs (114 atoms): 377 to 1,208 s each on 16 vCPUs (AMD EPYC, Intel Xeon).", "levels of the glass in our DFT code, once with HSE06 and twice with dielectric-dependent PBE0, 6 runs (114 atoms): 309 to 858 s each on 16 vCPUs (AMD EPYC, Intel Xeon).", "melt and quench of the insulator on the channel with PET-MAD, 10 runs (254 atoms): 630 to 1,626 s each on 16 vCPUs (AMD EPYC, Intel Xeon).", "r²SCAN relaxation of the stack in our DFT code, 10 runs (254 atoms): 309 to 1,168 s each on 16 vCPUs (AMD EPYC, Intel Xeon)."]}